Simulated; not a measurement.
{"material": "amorphous SiO₂/largely crystalline HfO₂ with an oxide layer of Th, at 3.6×10¹⁴ cations/cm²", "family": "thinner and thicker dipole layers between amorphous silica and largely crystalline hafnia", "design": {"dopant": "Th", "codopant": null, "share": 50, "cations": 4}, "added_cations_1e14_per_cm2": {"Th": 3.63}, "method": "Learned potentials made this structure. NEP89 quenched the two films, and PET-MAD relaxed them, and then, with every mass set to 25 u, melted the middle of the stack at 5000 K, held it at 3200 K for 4.5 ps, cooled it to 1400 K in 9 ps and then to 100 K, and relaxed it. r²SCAN at 500 eV (PAW, Γ point, dipole correction) then relaxed it for up to 12 steps, towards 0.12 eV/Å. Atoms tagged 0 stayed where the potentials put them, and those tagged 2 moved as one body. The undoped stacks' and crystalline oxides' values were calculated beforehand in the DFT code, with the same PAW files. A threshold shift is the vacuum step of a blank, which is the same stack with a layer of HfO₂, less this stack's. The blank's layer has as many cations as this one. What HSE06 adds to the blank is taken from a blank with eight. No cell was tested for whether bonds still join the silica to the hafnia.", "check_against_measurements": "At this dose the method failed its check. With La, Al and Y, mean shifts from the blank were 0.165 V off, where predicting no shift gives 0.166, though the three came out in the measured order. From the stack with no layer, which wasn't the check's zero, they were 0.05 V off. The measured values were interpolated or scaled from other doses, and the other elements and quantities are unchecked at this one. No measured shift was compared for Th.", "limits": "There is no silicon channel, gate metal or fixed charge, and the layer was put at the interface by hand. The potentials have no explicit long-range electrostatics. PET-MAD's energies favour large dipoles more than r²SCAN's do, so it probably exaggerates differences between layers. The slab's free faces can set its gap. The melt's height is fixed by an assumed volume for each oxide, which the added thickness mostly repeats.", "note": "This is one small glass. Its step scatters from glass to glass by 0.6 to 1.2 V, depending on the layer, so only the mean of many is a prediction. A state's shares are as the DFT code divides it among the atoms, and another division would give other shares.", "zero_of_the_shifts": "The blank only adds HfO₂ to HfO₂, which should shift nothing, yet its vacuum step lies 0.21 ± 0.05 V from that of the stack with no layer, for an unknown cause. So the zero of these shifts is unsure by about that much, and those from the blank were mostly more negative than the measured ones.", "threshold_shift_of_all_cells_V": {"mean": -0.391, "standard_error": 0.071, "cells": 128, "mean_from_the_stack_with_no_layer": -0.178}, "r2SCAN": {"vacuum_step_hafnia_less_silica_eV": -0.842, "slab_gap_eV": 4.503, "highest_filled_state_shares": {"O": 0.96, "Si": 0.0, "Hf": 0.04, "Th": 0.0}, "lowest_empty_state_shares": {"O": 0.47, "Si": 0.01, "Hf": 0.4, "Th": 0.12}, "threshold_shift_V": -1.026, "largest_force_left_eV_per_angstrom": 0.069, "dopants": {"Th": {"effective_coordination_number": 5.11, "oxygen_bond_angstrom": 2.298, "share_of_its_oxygens_on_Si": 0.26, "share_of_its_oxygens_on_Hf": 0.74}}, "Si_O_Si_bridges": 44, "oxygens_on_one_Si": 8, "O_O_bonds": 0}, "structure_from_the_learned_potentials": {"cell_angstrom": [10.5, 10.5, 28.0], "elements": "O O O O Si O O Si Si Si O O Si O O O O Si Si O O O O O Si Si O Si O O O O O Si Si Si O Si Si Si Si O O O O O O Si O O O O O O O O O O Si Si Si O O Si O O Si O O O Si O O O Hf O O Hf O O O Hf O O Hf O Hf Hf O O O O Hf Hf Hf O O O Hf Hf O O O O O O O Hf Hf Hf Hf O O Hf Hf O O O O Hf O O Hf Hf O Hf O Hf O O O Hf O O O O O O Hf O O O O O O Th Th Th Th O O O O O O O", "tags": "010010111110011101101110100110101000000001110010011010100001000001101110212112121222212221121112211222222211111112221111121121121212121222221211111111111111", "positions_angstrom": [[6.782, 2.084, 7.376], [8.826, 8.629, 10.394], [2.41, 1.189, 8.173], [6.141, 0.869, 5.136], [1.152, 8.156, 14.546], [6.708, 7.78, 6.404], [5.266, 7.57, 12.079], [10.362, 0.785, 11.421], [10.382, 5.294, 9.672], [5.965, 8.917, 12.726], [5.876, 4.049, 18.948], [4.824, 8.987, 5.257], [7.979, 6.825, 6.822], [5.416, 2.362, 11.81], [4.484, 6.248, 9.748], [8.876, 5.859, 10.119], [10.348, 5.186, 8.058], [2.417, 0.407, 9.615], [8.263, 7.306, 9.682], [9.706, 1.882, 7.778], [1.304, 0.8, 10.711], [0.336, 5.158, 12.903], [10.378, 3.864, 10.374], [5.014, 4.557, 7.573], [5.223, 0.983, 10.984], [10.426, 5.354, 6.442], [1.465, 5.712, 5.991], [0.524, 6.599, 12.19], [2.184, 9.357, 9.182], [2.702, 5.34, 8.268], [0.827, 6.346, 10.576], [10.083, 3.88, 5.886], [10.151, 1.983, 12.458], [9.359, 0.531, 8.613], [7.016, 2.098, 5.763], [4.957, 0.007, 5.864], [5.346, 5.989, 5.314], [6.513, 0.741, 8.233], [1.21, 9.049, 7.896], [5.143, 7.518, 5.924], [9.977, 2.309, 6.232], [6.73, 7.201, 10.054], [10.016, 9.922, 12.264], [1.466, 7.65, 12.994], [9.336, 6.486, 5.947], [7.905, 10.429, 8.251], [3.768, 0.697, 10.401], [2.366, 6.455, 7.141], [0.948, 1.643, 5.897], [5.61, 10.237, 11.895], [6.203, 1.134, 9.733], [7.331, 5.355, 7.012], [0.905, 9.738, 14.97], [8.602, 1.874, 5.423], [4.086, 3.771, 10.069], [1.222, 7.476, 7.687], [6.362, 3.542, 5.363], [3.753, 7.246, 6.787], [2.174, 0.802, 6.577], [5.575, 6.501, 10.902], [5.979, 4.816, 6.293], [10.334, 9.829, 8.172], [5.356, 10.391, 7.462], [4.13, 4.898, 8.889], [1.809, 9.721, 6.549], [3.771, 4.105, 12.869], [4.718, 3.823, 11.615], [3.577, 0.885, 5.757], [9.315, 0.924, 10.181], [5.903, 5.012, 11.536], [8.982, 8.716, 12.001], [8.545, 7.534, 8.142], [7.666, 5.497, 21.037], [5.882, 9.316, 19.083], [2.414, 6.616, 21.334], [7.57, 4.069, 17.031], [4.098, 6.747, 17.338], [9.416, 1.365, 21.335], [2.306, 9.206, 18.318], [7.664, 8.023, 20.845], [4.385, 1.391, 17.263], [4.164, 4.032, 22.434], [4.156, 2.776, 20.851], [5.914, 7.989, 22.797], [2.414, 1.367, 21.335], [4.538, 9.256, 16.848], [5.916, 6.615, 21.329], [4.163, 9.282, 22.432], [2.417, 5.182, 22.864], [8.604, 4.136, 14.457], [2.602, 7.891, 15.25], [0.661, 8.023, 20.848], [7.744, 8.058, 18.623], [3.722, 3.636, 14.865], [4.127, 2.852, 18.677], [5.917, 5.181, 22.858], [0.662, 2.773, 20.853], [9.34, 1.922, 19.224], [7.527, 2.809, 18.733], [5.915, 1.365, 21.334], [9.415, 2.738, 22.806], [2.412, 7.989, 22.803], [5.914, 10.429, 22.86], [2.415, 10.431, 22.862], [4.164, 0.25, 21.042], [7.664, 2.773, 20.85], [2.351, 3.956, 18.704], [2.454, 5.45, 17.403], [5.962, 5.487, 17.417], [4.554, 7.719, 15.448], [4.073, 8.207, 18.759], [5.385, 9.005, 14.206], [10.428, 4.041, 17.489], [0.664, 9.278, 22.433], [7.665, 9.277, 22.431], [9.415, 10.428, 22.862], [4.28, 4.147, 16.997], [2.477, 6.821, 19.265], [5.976, 6.805, 19.081], [0.682, 2.573, 18.624], [9.659, 9.181, 18.113], [7.665, 0.248, 21.044], [7.434, 2.749, 15.384], [5.962, 0.116, 17.614], [9.414, 7.986, 22.8], [0.65, 7.984, 18.765], [2.239, 4.881, 15.544], [7.666, 4.031, 22.43], [5.982, 1.527, 19.216], [9.413, 5.18, 22.86], [0.501, 1.169, 17.1], [0.665, 4.03, 22.437], [2.448, 1.526, 19.134], [5.913, 2.74, 22.802], [5.636, 2.927, 14.823], [0.665, 0.246, 21.042], [0.666, 5.495, 21.044], [2.413, 2.74, 22.807], [9.416, 6.614, 21.331], [4.156, 8.025, 20.848], [2.792, 1.952, 15.095], [4.163, 5.499, 21.043], [7.738, 6.647, 17.17], [7.389, 9.325, 16.937], [5.594, 6.057, 15.444], [9.543, 5.581, 16.186], [9.218, 3.877, 12.255], [2.51, 0.284, 16.466], [9.322, 10.295, 16.075], [0.802, 6.638, 17.312], [10.272, 7.476, 15.073], [9.531, 7.256, 12.395], [8.404, 1.16, 14.697], [7.491, 1.495, 17.129], [7.586, 8.862, 12.787], [9.386, 6.913, 19.269]]}, "structure_after_r2SCAN": {"cell_angstrom": [10.5, 10.5, 28.0], "elements": "O O O O Si O O Si Si Si O O Si O O O O Si Si O O O O O Si Si O Si O O O O O Si Si Si O Si Si Si Si O O O O O O Si O O O O O O O O O O Si Si Si O O Si O O Si O O O Si O O O Hf O O Hf O O O Hf O O Hf O Hf Hf O O O O Hf Hf Hf O O O Hf Hf O O O O O O O Hf Hf Hf Hf O O Hf Hf O O O O Hf O O Hf Hf O Hf O Hf O O O Hf O O O O O O Hf O O O O O O Th Th Th Th O O O O O O O", "tags": "010010111110011101101110100110101000000001110010011010100001000001101110212112121222212221121112211222222211111112221111121121121212121222221211111111111111", "positions_angstrom": [[6.782, 2.084, 7.376], [8.929, 8.59, 10.373], [2.41, 1.189, 8.173], [6.141, 0.869, 5.136], [1.402, 7.991, 14.51], [6.708, 7.78, 6.404], [5.307, 7.53, 12.076], [10.403, 0.782, 11.41], [10.447, 5.269, 9.666], [6.039, 8.865, 12.724], [6.198, 3.757, 18.872], [4.824, 8.987, 5.257], [7.979, 6.825, 6.822], [5.432, 2.323, 11.78], [4.522, 6.249, 9.728], [8.944, 5.839, 10.126], [10.348, 5.186, 8.058], [2.444, 0.391, 9.608], [8.321, 7.278, 9.686], [9.706, 1.882, 7.778], [1.34, 0.816, 10.695], [0.422, 5.128, 12.873], [10.461, 3.837, 10.352], [5.014, 4.557, 7.573], [5.248, 0.928, 10.992], [10.426, 5.354, 6.442], [1.465, 5.712, 5.991], [0.644, 6.556, 12.159], [2.193, 9.346, 9.171], [2.702, 5.34, 8.268], [0.909, 6.318, 10.537], [10.083, 3.88, 5.886], [10.181, 1.979, 12.435], [9.359, 0.531, 8.613], [7.016, 2.098, 5.763], [4.957, 0.007, 5.864], [5.346, 5.989, 5.314], [6.513, 0.741, 8.233], [1.21, 9.049, 7.896], [5.143, 7.518, 5.924], [9.977, 2.309, 6.232], [6.794, 7.173, 10.075], [10.101, 9.902, 12.237], [1.655, 7.565, 12.927], [9.336, 6.486, 5.947], [7.905, 10.429, 8.251], [3.809, 0.628, 10.384], [2.366, 6.455, 7.141], [0.948, 1.643, 5.897], [5.652, 10.2, 11.925], [6.228, 1.107, 9.742], [7.331, 5.355, 7.012], [1.176, 9.569, 14.922], [8.602, 1.874, 5.423], [4.093, 3.767, 10.062], [1.222, 7.476, 7.687], [6.362, 3.542, 5.363], [3.753, 7.246, 6.787], [2.174, 0.802, 6.577], [5.616, 6.474, 10.888], [5.979, 4.816, 6.293], [10.334, 9.829, 8.172], [5.356, 10.391, 7.462], [4.13, 4.898, 8.889], [1.809, 9.721, 6.549], [3.875, 4.06, 12.882], [4.763, 3.792, 11.592], [3.577, 0.885, 5.757], [9.336, 0.909, 10.183], [5.952, 4.974, 11.484], [9.083, 8.688, 11.977], [8.545, 7.534, 8.142], [7.997, 5.187, 20.977], [6.211, 9.02, 19.05], [2.746, 6.306, 21.274], [7.934, 3.802, 17.002], [4.389, 6.468, 17.271], [9.748, 1.055, 21.275], [2.628, 8.919, 18.254], [7.995, 7.714, 20.785], [4.726, 1.102, 17.197], [4.496, 3.723, 22.374], [4.487, 2.466, 20.79], [6.246, 7.679, 22.736], [2.745, 1.058, 21.275], [4.863, 8.958, 16.824], [6.248, 6.305, 21.268], [4.495, 8.972, 22.372], [2.748, 4.872, 22.803], [8.879, 3.917, 14.456], [2.866, 7.713, 15.176], [0.993, 7.713, 20.787], [8.083, 7.763, 18.557], [4.002, 3.435, 14.844], [4.462, 2.554, 18.626], [6.249, 4.871, 22.797], [0.994, 2.464, 20.792], [9.676, 1.644, 19.15], [7.854, 2.52, 18.684], [6.247, 1.055, 21.273], [9.747, 2.428, 22.745], [2.743, 7.68, 22.743], [6.246, 10.119, 22.8], [2.747, 10.121, 22.801], [4.495, -0.06, 20.981], [7.995, 2.463, 20.789], [2.706, 3.655, 18.71], [2.746, 5.152, 17.4], [6.279, 5.209, 17.35], [4.806, 7.448, 15.4], [4.394, 7.915, 18.705], [5.538, 8.893, 14.235], [10.882, 3.794, 17.424], [0.996, 8.968, 22.372], [7.997, 8.968, 22.37], [9.747, 10.118, 22.802], [4.572, 3.877, 16.952], [2.794, 6.522, 19.208], [6.285, 6.503, 19.007], [1.031, 2.283, 18.576], [9.961, 8.896, 18.086], [7.997, -0.062, 20.983], [7.714, 2.501, 15.349], [6.285, -0.185, 17.581], [9.745, 7.676, 22.74], [0.978, 7.719, 18.712], [2.533, 4.678, 15.511], [7.998, 3.721, 22.37], [6.314, 1.233, 19.167], [9.745, 4.87, 22.799], [0.864, 0.898, 17.045], [0.997, 3.72, 22.376], [2.787, 1.22, 19.068], [6.245, 2.431, 22.741], [5.946, 2.764, 14.719], [0.997, -0.063, 20.982], [0.998, 5.185, 20.983], [2.745, 2.43, 22.747], [9.748, 6.304, 21.27], [4.488, 7.715, 20.787], [3.114, 1.739, 15.054], [4.495, 5.189, 20.982], [8.046, 6.374, 17.089], [7.714, 9.054, 16.888], [5.857, 5.801, 15.364], [9.902, 5.329, 16.152], [9.27, 3.879, 12.219], [2.862, 0.018, 16.396], [9.619, 10.099, 16.088], [1.137, 6.405, 17.243], [10.546, 7.294, 15.062], [9.675, 7.255, 12.394], [8.64, 0.905, 14.666], [7.796, 1.224, 17.083], [7.659, 8.78, 12.713], [9.715, 6.599, 19.198]]}, "run_times": ["melt and quench of 2 cells with the learned potential PET-MAD, 64 runs (156 atoms): 2,173 to 4,870 s each on 4 vCPUs (AMD EPYC, Intel Xeon).", "r²SCAN relaxation, 128 runs (156 atoms): 116 to 802 s each on 16 vCPUs (AMD EPYC, Intel Xeon).", "HSE06 single point, 4 runs (156 atoms): 356 to 681 s each on 16 vCPUs (AMD EPYC, Intel Xeon)."]}